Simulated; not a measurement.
{"formula": "TiCu2", "space_group": "Cmcm", "property": "electron–phonon coupling and superconductivity", "method": {"name": "An attempt at harmonic phonons and their coupling to the electrons by linear response in r²SCAN, without spin–orbit coupling, and then at the isotropic Eliashberg equations, with an assumed μ* of 0.13, the conventional value (arXiv:cond-mat/9604124), which we take at the phonons' root mean square energy", "program": "dft", "known_error": "In our tests on 39 superconductors it gave 0.3 to 5.5 times the measured transition temperature, and typically 1.3 times, on 20 its λ was typically 1.5 times the value inferred from experiment, and a few metals that hardly superconduct, or don't, got transitions of up to 12 K."}, "notes": ["The remaining notes are on the crystal's structure and ground state.", "r²SCAN can give a metal moments that are too large, or that the real one lacks, and can choose the wrong order."], "caution": "Some of these results are doubtful; see the notes after them.", "values": {"electron_phonon_coupling_lambda": null, "superconducting_temperature_K": null}, "structure": {"cell": {"a": 7.958, "b": 4.523, "c": 4.374}, "sites": [["Ti", "4c", 0, 0.2044, 0.25], ["Cu", "8g", 0.1733, 0.6871, 0.25]], "relaxed_in": "r²SCAN", "starting_structure": "a calculated one from the Materials Project"}, "ground_state": {"method": "r²SCAN", "program": "dft", "energy_above_hull_meV_per_atom": 0, "magnetic_order": "antiferromagnetic"}, "notes_on_the_results": {"notes": ["No value is given. The ground state has moments, which a run in PBEsol didn't keep, and this calculation is of the crystal without them.", "It is a semimetal or a poor metal, with a plasma energy of 1.5 eV in r²SCAN, whose few carriers depend too much on the functional and the mesh. The run's numbers follow all the same. They may be far off.", "The DFT code relaxed the crystal again in r²SCAN, where its volume is 0.5% smaller. Linear response gave its harmonic phonons and their coupling to the electrons, on a mesh that stands for a supercell 13 Å wide. The electrons' smearing of 0.4 eV, with which the phonons were calculated, can hide a weak charge-density wave. For the sums over the Fermi surface, the phonons and their coupling were interpolated onto a much denser mesh.", "Coupling: λ = 0.08, with 0.24 states per eV per atom at r²SCAN's Fermi level. The density of states is averaged over much less than 0.1 eV, and a mean over that range differs from it. The phonons that couple have a logarithmic mean of 17.2 meV and a root mean square of 21.8 meV, so λ⟨ω²⟩ = 38 meV². That product goes inversely as the mass of the atoms that move, so it weighs light atoms most, and compares the strength of scattering only between crystals of like masses. The highest phonon is 36.5 meV.", "Phonons under 17.5 meV give half of λ. By wavevector, the 19% of the zone that couples most strongly gives half. The three lowest of the 18 branches give 34%. By the atoms that move, Ti gives 0.03 and Cu gives 0.05.", "Transition: the isotropic Eliashberg equations give none down to 0.1 K with an assumed repulsion of μ* = 0.13, or even 0.10.", "The coupling makes the electrons 1 + λ = 1.08 times as heavy, and with that their heat capacity over the temperature is γ = 1.81 mJ/(mol K²) per formula unit. The bands alone give a plasma energy of E = 1.5 eV and a Fermi speed of v = 0.21 × 10⁶ m/s, in the mean over directions. With no isotropic transition, no gap, penetration depth or coherence length is given.", "With an eighth of the points on the mesh for the Fermi surface, λ comes out 4% lower. The density of states on the mesh for the Fermi surface is 15% below the converged one, so λ is probably about as much too low. The figure that is given for the states at the Fermi level is the converged one, and not the mesh's. The phonons' own mesh wasn't refined. The phonons were calculated directly at none of the wavevectors that would double the primitive cell, so an instability there could be missed."]}, "run_times": {"this_property": ["r²SCAN single point, 2 runs (6 atoms): 5 s (120 k-points) and 16 s (1,152 k-points) on 4 vCPUs (AMD EPYC).", "r²SCAN relaxation (6 atoms, 504 k-points, 7 steps): 22 s on 4 vCPUs (AMD EPYC).", "r²SCAN DFPT electron–phonon coupling with its ground state, Boltzmann resistivity and Eliashberg equations (6 atoms, 9×9×9 k-mesh, 3×3×3 q-mesh, 20×20×20 fine k- and q-mesh): 60 min on 60 vCPUs (Intel Xeon).", "Together these used 60 vCPU-hours."]}}